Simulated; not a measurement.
{"formula": "Ag3Pb4F12", "space_group": "Im-3", "property": "magnetic ground state among collinear orders", "method": {"name": "r²SCAN", "program": "dft", "known_error": "On oxides and halides that come out as metals without a U in our tests, it told rightly whether a magnet has a net moment or is an antiferromagnet in 25 of 44, and gave moments to 32 of 38 that have no magnetic order. Its competing phases and elements may have used any of our builds. Put on one zero, their energies agreed within 0.13 meV per atom in nine of ten, but about one magnetic run in fifty ended in another state."}, "notes": ["The moments are spins alone, and a site's is that within a sphere whose radius is about 0.4 of its atom's shortest bond.", "The values with spin–orbit coupling rest on a further run, with no atom moved and the spins started along c. All the others leave it out.", "Without a U, r²SCAN can turn an insulating oxide or halide with moments into a metal.", "r²SCAN can give a metal moments that are too large, or that the real one lacks, and can choose the wrong order."], "caution": "Some of these results are doubtful; see the notes after them.", "values": {"magnetic_order": "ferromagnetic", "kind_of_order_is_decided_in_this_method": false, "net_moment_μB_per_formula_unit": 1.0, "magnetisation_T": 0.032, "site_moments_μB": {"Ag": 0.19, "F": 0.03}, "spin_polarisation_at_fermi_level_percent": -100, "whole_band_gap_of_the_insulating_spin_eV": 3.49, "with_spin_orbit": {"sizes_of_spin_moments_μB": {"Ag": 0.18}, "net_spin_moment_μB_per_formula_unit": 0.98}, "without_it_on_the_same_k_points": {"sizes_of_spin_moments_μB": {"Ag": 0.19}, "net_spin_moment_μB_per_formula_unit": 1.0}, "list_of_orders": [{"order": "parallel spins", "energy_meV_per_magnetic_atom": 0}, {"order": "spins opposed in 2/3 of the Ag–Ag pairs at 4.51 Å", "energy_meV_per_magnetic_atom": 2.0}, {"order": "spins opposed in 1/3 of the Ag–Ag pairs at 4.51 Å", "energy_meV_per_magnetic_atom": 6.5}, {"order": "spins opposed in all of the Ag–Ag pairs at 4.51 Å", "energy_meV_per_magnetic_atom": 6.8}]}, "structure": {"cell": {"a": 9.016}, "sites": [["Ag", "6b", 0, 0.5, 0.5], ["Pb", "8c", 0.25, 0.25, 0.25], ["F", "24g", 0, 0.1806, 0.3263]], "relaxed_in": "r²SCAN", "starting_structure": "a calculated one from the Alexandria database"}, "ground_state": {"method": "r²SCAN", "program": "dft", "energy_above_hull_meV_per_atom": 86}, "notes_on_the_results": {"notes": ["By their coarse meshes of k-points, the list's energies can be several meV off.", "The polarisation is averaged over about 0.1 eV, and is negative since it favours the minority spin.", "The magnetic order is undecided, since the lowest states are too close to rank with confidence. One of them has a net moment of 0.3 μB per formula unit, and the values are for another.", "This is the lowest state found from five collinear starts. The list's distances and energies, per Ag, are from rougher runs with fewer k-points, on the structure relaxed from parallel spins. With the full k-points, and relaxed only where that promised a gain, the best other state lies 2.0 meV per Ag higher. The list leaves out the state without moments, which lies at +24.", "It is a half-metal, with its gap in the majority spin."]}}